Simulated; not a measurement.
{"property": "migration barrier, by several methods", "host": "In2O3", "host_structure": "bixbyite", "defect": "interstitial V", "charge": 3, "unpaired_electrons": 2, "definition": "The highest point of the lowest path that was found on which the guest can travel without end in at least one direction, counted from the defect's lowest form (a form is a relaxed local minimum), at a fixed charge and spin. As for diffusion in equilibrium, the path needn't pass through that form, though a guest that starts there has to get out of it first. The guest may take a host atom's site while that atom stays beside it (within 3.3 Å for the lowest form, unless the path has a lower one, and about 4.7 Å on the way, or 0.3 Å more in the larger cell). It leaves out the energy to form the defect, and any trapping at others. That path is r²SCAN's, for travel in all three dimensions. A rough first look in r²SCAN tried the charges +5, +4, +3 and +2. This one was taken as the lowest of those over part of the gap. It needn't be the stable one at a given Fermi level.", "in_every_method": "The structures are r²SCAN's, in fixed supercells on the host's r²SCAN lattice, and the other methods' values are at those. A method shares the doubts of those that it builds on. There is no zero-point, thermal or spin–orbit term, and the two functionals have no added dispersion term. The number of unpaired electrons is held. A charged cell has a uniform background, and no correction, which would nearly cancel in a barrier.", "check_against_measurements": "The only measured barriers of interstitials in oxides were of H, Li and He in TiO₂, SnO₂ and In₂O₃. The methods agreed far better with each other than with those. The search can miss a lower form or path, which no later method would mend, and a measured barrier can include trapping or be along a harder direction.", "methods": [{"method": "r²SCAN", "program": "dft", "how": "Plane-wave PAW DFT, on the host's r²SCAN lattice, with the supercell fixed and all atoms free. Forms were relaxed from many starts and joined by climbing-image elastic bands, in r²SCAN at 420 eV, in 80 sites with one mean-value k-point. The search then went on from its low forms and hops in 320 sites with one mean-value k-point. In all it took 138 relaxations and 76 bands in r²SCAN. r²SCAN's barrier is from single points on the deciding structures, at 520 eV with 2×2×2 k-points. Those runs were made earlier, and aren't among the times below.", "known_error": "It missed 5 measured barriers in oxides by 0.42 eV on average (at worst 1.16 too low).", "barrier_eV": 1.69}, {"method": "HSE06", "program": "dft", "how": "r²SCAN's value, plus the change from r²SCAN to HSE06 in self-consistent single points, in 80 sites at 520 eV with one mean-value k-point.", "known_error": "It missed 5 measured barriers in oxides by 0.44 eV on average (at worst 1.17 too low).", "barrier_eV": 1.62}, {"method": "RPA+ on r²SCAN's orbitals", "program": "dft", "how": "r²SCAN's value, plus the change from r²SCAN to exact exchange with random-phase correlation and a local short-range correction, evaluated once on r²SCAN's orbitals. That is for the whole cell of 80 sites at 500 eV, without the cores' correlation, at the one k-point (½, ½, 0).", "known_error": "It missed 5 measured barriers in oxides by 0.47 eV on average (at worst 1.16 too low). Another k-point moved its change by up to 0.24 eV in a test with a small gap, and by 0.03 or less in four others.", "barrier_eV": 1.69, "each_run_with_its_scf": ["28.7 minutes on 32 vCPUs, with 27 GiB", "28.2 minutes on 32 vCPUs, with 27 GiB"]}, {"method": "RPA+ on HSE06's orbitals", "program": "dft", "how": "HSE06's value, plus the change from HSE06 to exact exchange with random-phase correlation and a local short-range correction, evaluated once on HSE06's orbitals. That is for the whole cell of 80 sites at 500 eV, without the cores' correlation, at the one k-point (½, ½, 0).", "known_error": "It missed 5 measured barriers in oxides by 0.47 eV on average (at worst 1.16 too low). Other k-points moved its change by up to 0.05 eV in five hops in Si and Ge.", "barrier_eV": 1.69, "each_run_with_its_scf": ["44.6 minutes on 32 vCPUs, with 38 GiB", "38.7 minutes on 32 vCPUs, with 38 GiB"]}, {"method": "CCSD(T) embedded in RPA+", "program": "dft", "how": "The value in RPA+ on HSE06's orbitals, plus the change when coupled cluster with singles, doubles and perturbative triples replaces it for a region around the defect, in the same cell and at the same k-point. It keeps about 8 to 11 virtual natural orbitals for each occupied one, with an MP2 correction for more. The rest of the crystal stays in RPA+.", "known_error": "It missed 5 measured barriers in oxides by 0.46 eV on average (at worst 1.13 too low). A larger region or more virtual orbitals moved it by up to 0.03 eV in five simple closed-shell hops.", "why_null": "It wasn't run, since a region of whole shells, with all the nearest neighbours of the atoms that change, would have over about 33 occupied orbitals, the limit that was set for these machines' memory.", "barrier_eV": null}], "structures": {"about": "r²SCAN's places in the smaller cell, in Å, of the atoms near the change, at the minimum and then at the saddle, where like atoms are paired by nearness. The saddle needn't lie beside the minimum, so the arrows needn't show a single hop, and an atom's periodic image may be nearer to the guest than the place that is shown.", "unit_cell_ang": [[10.157, 0.0, 0.0], [0.0, 10.157, 0.0], [0.0, 0.0, 10.157]], "supercell_ang": [[0.0, 10.157, 0.0], [10.157, 0.0, 0.0], [0.0, 0.0, -10.157]], "atoms": ["V 0.00 0.00 0.00 → 0.26 -0.90 -0.87", "In -1.57 -1.58 -1.50 → -2.31 -1.66 -1.61", "O 0.08 0.08 -1.94 → 0.15 0.37 -2.22", "O 0.08 -2.07 0.14 → 0.31 -2.35 0.33", "O 2.07 -0.19 0.15 → 1.96 -0.38 -0.06", "O -1.99 0.09 0.11 → -2.20 -0.08 0.04", "O -0.24 -2.65 -2.67 → -0.34 -2.25 -2.24", "O -2.70 -0.24 -2.60 → -2.82 -0.04 -2.71", "O -2.68 -2.71 -0.18 → -2.71 -2.87 -0.03", "O -0.22 0.09 2.21 → -0.28 0.09 2.45", "O 0.09 2.22 -0.20 → 0.11 2.44 -0.24", "O -4.89 -2.18 -2.52 → -4.58 -2.13 -2.38", "In 1.79 1.50 -1.33 → 1.72 1.51 -1.27", "In -1.36 1.81 1.49 → -1.24 1.59 1.31", "In 1.44 -1.40 1.85 → 1.34 -1.27 1.88", "In 1.31 -1.24 -3.38 → 1.42 -1.13 -3.50", "In -4.19 -3.80 -1.20 → -4.24 -3.92 -1.10", "In 0.97 -3.80 -1.20 → 1.02 -3.84 -1.15", "In -3.80 -1.25 -4.13 → -3.85 -1.17 -4.21", "In -3.84 -1.27 1.04 → -3.82 -1.28 1.10", "O 2.48 -2.63 -2.13 → 2.50 -2.62 -2.21", "O -2.19 -2.57 -4.84 → -2.16 -2.53 -4.70", "O -2.57 -4.88 -2.14 → -2.58 -4.82 -2.14", "In -3.43 1.32 -1.19 → -3.47 1.36 -1.17"]}, "run_times": ["r²SCAN single point, in the DFT code, 2 runs (81 atoms): 23 to 24 s each on 16 vCPUs (AMD EPYC).", "HSE06 single point, in the DFT code, 2 runs (81 atoms): 168 to 181 s each on 16 vCPUs (AMD EPYC).", "RPA+ single point on r²SCAN's orbitals, in the DFT code, 2 runs (81 atoms): 1,695 to 1,721 s each on 32 vCPUs (AMD EPYC).", "RPA+ single point on HSE06's orbitals, in the DFT code, 2 runs (81 atoms): 2,323 to 2,681 s each on 32 vCPUs (AMD EPYC)."]}